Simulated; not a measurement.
{"formula": "Ni2RuIrAl4", "space_group": "R-3m", "property": "Mössbauer parameters", "of": {"nucleus": "193Ir"}, "method": {"name": "r²SCAN", "program": "dft", "known_error": "These runs use the DFT code's usual PAW data, as the ground state did."}, "notes": ["The hyperfine field rests on the calculated magnetic order, leaves out its orbital and dipolar parts, which can be as large, and isn't given as a value. It has hardly been tested at this nucleus, and may be several times off.", "Spin–orbit coupling is left out, which can move the gradients at and beside Ir. In our tests it moved some heavy elements' by next to nothing, and Bi's in Bi₂Se₃ by over half.", "The gradients are those of the magnetic state, whose order, uneven filling of the orbitals or slight distortion can give a site a gradient or an asymmetry that the structure's symmetry forbids."], "caution": "The crystal's structure or ground state is in some doubt; see the notes after the results.", "structure": {"cell": {"a": 4.151, "c": 20.357}, "sites": [["Ni", "6c", 0, 0, 0.2498], ["Ru", "3a", 0, 0, 0], ["Ir", "3b", 0, 0, 0.5], ["Al", "6c", 0, 0, 0.124], ["Al", "6c", 0, 0, 0.3742]], "relaxed_in": "r²SCAN", "starting_structure": "a calculated one from the Alexandria database"}, "values": {"sites": {"Ir": {"isomer_shift_mm_per_s": 0.64, "quadrupole_splitting_mm_per_s": 0.43, "Vzz_1e21_V_per_m2": 2.76, "asymmetry": 0, "Vzz_axis": "along c (towards a neighbouring Al)", "contact_hyperfine_field_T": null}}}, "ground_state": {"method": "r²SCAN", "program": "dft", "energy_above_hull_meV_per_atom": 58, "magnetic_order": "ferromagnetic", "kind_of_order_is_decided_in_this_method": false}, "notes_on_the_results": {"notes": ["The parameters are for atoms at rest. Velocities are for the γ ray of 73 keV. The splitting has the sign of eQVzz, for the ground level's tabulated quadrupole moment Q of +751 mb (Stone, IAEA, INDC(NDS)-0833, 2021).", "At Ir the calculation gives a contact hyperfine field of +87.3 T, counted as positive along the crystal's net spin moment.", "By Löwdin's projections in the DFT code, Ir's d orbitals hold 8.28 electrons, and dxy + dx²−y² − (dxz + dyz)/2 − dz² is 0.00, with z along the axis of Vzz. These counts move charge from anions to cations, so they compare only between sites with like neighbours, and to about 0.03 electron. A positive imbalance makes Vzz more positive, but uneven p orbitals, which aren't counted, often outweigh it.", "The isomer shift is against Ir metal, from the density at the nucleus by a straight line that is fitted to the measured shifts of 7 sites. So few sites make the known error itself unsure, and five of them are complex ions, which we calculated in salts of our own choice.", "The remaining notes are on the crystal's structure and ground state.", "The magnetic order is undecided, since the lowest states are too close to rank with confidence. DFT often gives a metal weak moments that the real one lacks, so this one's may not be real."]}, "run_times": {"this_property": ["r²SCAN single point with electric field gradients (8 atoms, 4,000 k-points, spin-polarised): 79 s on 16 vCPUs (Intel Xeon).", "r²SCAN single point with electric field gradients on a coarser k-mesh as a check (8 atoms, 2,048 k-points, spin-polarised): 2.1 min on 4 vCPUs (Intel Xeon).", "r²SCAN single point (8 atoms, 864 k-points, spin-polarised): 64 s on 4 vCPUs (AMD EPYC).", "Together these used 34 vCPU-minutes."]}}